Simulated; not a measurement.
{"step": "SiBr2Cl2* → SiBr2Cl* + Cl*", "face": "tetragonal MoSi₂(110)", "about": "Part of a network of reactions for the thermal atomic layer deposition of MoSi2 on itself. The slab was cut from the crystal at rev-vdW-DF2's lattice (a = 3.215, c = 7.867 Å), and is 6.8 Å thick, with its lowest 50% of atoms held and Mo and Si outermost. In rev-vdW-DF2 its surface energy is 8% above that of the lowest face that was tried, (112), at chemical potentials midway between those of the film's equilibria with its two neighbouring solids. In rev-vdW-DF2's tests of this slab with Cl, CO and an adatom, a finer k-mesh than the energies' moved an energy of adsorption by up to 0.005 eV (0.2%), a wider cell (where the site was the same) by 0.007 eV (0.3%), and more held layers by 0.04 eV (2.1%), where the percentages are of those energies' mean size. The film is taken to be this form of the crystal, though it may grow in another, or be amorphous.", "method": "Plane-wave PAW DFT in our DFT code. rev-vdW-DF2 made the structures and vibrations, from starts that learned potentials proposed, and r²SCAN+rVV10, optB88-vdW and RPBE are single points on those structures. optB88-vdW is close kin to rev-vdW-DF2, so their agreement shows little, and RPBE has no dispersion, so it binds large fragments too weakly. A star marks what is adsorbed. Each fragment is alone in its cell on a clean face, where a film that grows is crowded and rough. Energies are electronic, with no zero-point energy unless they say so. The slab is Mo28Si56, with its lowest 42 atoms held, in a cell of 1.25 nm² by 25 Å, with a dipole correction. Its k-mesh is 2×2 shifted for structures and 3×3 for energies, which are extrapolated from a Gaussian smearing of 0.2 eV. Each energy had a search for lower electronic states. rev-vdW-DF2's also tested for a magnet, and the other methods have spin only where it found one. Wavenumbers are with the slab held still, so by the reduced mass the stretch of a bond to one of its atoms is too low, by up to about half where that atom is much the lighter. Reactants and products are each at their lowest found, and apart, from runs that aren't among those timed here. For a metal complex that any cycle doses, a whole silane, H2, O2, O3 and N2O, that is only among the forms in which it lands from the gas. Free molecules and solids were relaxed in rev-vdW-DF2 too, in cells and meshes of their own, and each method has one cutoff for them and the slab. Atoms count as bonded within 1.22 times the sum of their covalent radii plus 0.1 Å, and hollows of different stacking aren't told apart.", "search": "The learned potential PET-MAD began 18 scans and 40 guesses with the bonds half made, and refined the lowest, which it also tried at 24 other places. Another learned potential climbed from 32 copies of the lowest tops. DFT tried 3 of the lowest paths, and a lower one may exist. Moves between sites and conformers are taken to be faster than the step. One calculator jumped between all these structures, which is the likely cause of any warning on its trajectory's energy.", "known_errors": ["Against 15 barriers of small molecules on Ru, Rh, Ir and NiAl, derived from measurements (three are those of functionals that match molecular beams, one of them RPBE), the mean absolute error was 0.41 eV (46% of the mean size) in rev-vdW-DF2, 0.50 (55%) in r²SCAN+rVV10, 0.35 (39%) in optB88-vdW and 0.16 (18%) in RPBE. On average rev-vdW-DF2 put the 7 from the gas 0.56 eV (77%) too low, the 5 splittings on the surface 0.29 eV (31%) too low and the 3 recombinations 0.28 eV (22%) too high. In rev-vdW-DF2, 29 differences between them of over 0.2 eV (0.87 on average) were 58% off, and 86% had the right sign. So rev-vdW-DF2 missed our pass mark (0.2 eV and 25%, with differences under 50% off and 85% right in sign). RPBE met it. Trends between faces are barely tested. No measured case had a halogen, a precursor or a large ligand, or was on Mo or a silicide.", "A random 162 steps were searched again on PET-MAD alone, about three times as hard and from another seed. In rev-vdW-DF2 its top was over 0.1 eV lower (about 14% of a typical barrier) in 24, and that much higher in 11. Only 10 of the lower ones were converged saddles that lead to the products, and those were at most 0.5 eV lower.", "As a test of the program alone, VASP made r²SCAN+rVV10 single points on the same structures for 1099 steps of smaller fragments without spin. Its barriers differed from our DFT code's by a mean 0.004 eV (0.6% of their mean size), and by at most 0.03."], "outcome": "The top is a saddle that was converged on DFT's forces, with a negative curvature along its mode. DFT relaxations from its two sides gave the structures before and after it. Those could stop at 0.05 eV/Å, so either may be a shelf and no true minimum.", "top_above_the_reactants_eV": {"rev-vdW-DF2": 0.37, "r²SCAN+rVV10": 0.37, "optB88-vdW": 0.36, "RPBE": 0.34, "range": "0.03 eV, 8% of their mean size (0.01 eV without RPBE)"}, "top_above_the_free_molecule_eV": {"rev-vdW-DF2": -1.91, "r²SCAN+rVV10": -1.74, "optB88-vdW": -1.94, "RPBE": -0.42, "range": "1.52 eV, 101% of their mean size (0.20 eV without RPBE)", "signs": "agree"}, "reaction_energy_eV": {"rev-vdW-DF2": -0.57, "r²SCAN+rVV10": -0.57, "optB88-vdW": -0.54, "RPBE": -0.59, "range": "0.05 eV, 9% of their mean size (0.03 eV without RPBE)", "signs": "agree"}, "rates": {"about": "By transition-state theory, at kT/h over the highest in free energy of the top and the two sides, with no tunnelling, diffusion or count of equivalent paths. Where two fragments meet, a constant is per site, and is to be multiplied by both coverages. The adsorbate's atoms vibrate harmonically on a rigid slab, with imaginary modes and those under 50 cm⁻¹ raised to that, which understates the entropy of what is loosely bound.", "°C": [200, 300, 400], "forward": {"rev-vdW-DF2_zero_point_change_to_the_top_eV": 0.0, "rev-vdW-DF2_prefactor_over_the_top_at_300_°C_per_s": "4.1e+12", "log10_rate_constant_per_s": {"rev-vdW-DF2": [8.7, 9.4, 9.9], "r²SCAN+rVV10": [8.7, 9.4, 9.9], "optB88-vdW": [8.8, 9.4, 9.9], "RPBE": [9.0, 9.6, 10.1], "range": [0.3, 0.2, 0.2], "range_without_RPBE": [0.1, 0.0, 0.0]}}, "backward": {"rev-vdW-DF2_zero_point_change_to_the_top_eV": 0.0, "rev-vdW-DF2_prefactor_over_the_top_at_300_°C_per_s": "1.8e+12", "log10_rate_constant_per_s": {"rev-vdW-DF2": [2.2, 4.0, 5.2], "r²SCAN+rVV10": [2.2, 4.0, 5.2], "optB88-vdW": [2.5, 4.2, 5.4], "RPBE": [2.2, 4.0, 5.2], "range": [0.3, 0.2, 0.2], "range_without_RPBE": [0.3, 0.2, 0.2]}}, "from_the_gas": {"about": "Of an ideal gas that is trapped at every collision, and then either leaves or takes this step, on 15 sites a nm².", "collisions_per_site_and_s_at_10_Pa": [5000.0, 4600.0, 4200.0], "log10_chance_per_collision": {"rev-vdW-DF2": [0.0, 0.0, 0.0], "r²SCAN+rVV10": [0.0, 0.0, 0.0], "optB88-vdW": [0.0, 0.0, 0.0], "RPBE": [-0.6, -1.1, -1.4], "range": [0.6, 1.1, 1.4], "range_without_RPBE": [0.0, 0.0, 0.0]}}}, "in_rev-vdW-DF2": {"apart": {"SiBr2Cl2*": "Si to 1 Si; Cl to 1 Mo; Br to 1 Mo (×2)", "Cl*": "Cl to 1 Mo", "SiBr2Cl*": "Si to 1 Mo and 1 Si; Br to 1 Mo (×2)"}, "along_the_path": {"before": {"eV_against_the_top_on_the_structures_mesh": -0.37, "parting_Si2–Cl3_Å": 2.35, "bonded": "Si to 1 Si; Cl to 1 Mo; Br to 1 Mo (×2)"}, "top": {"eV_against_the_top_on_the_structures_mesh": 0.0, "parting_Si2–Cl3_Å": 3.94, "bonded": "Si to 1 Si; Cl to 1 Mo; Br to 1 Mo (×2)"}, "after": {"eV_against_the_top_on_the_structures_mesh": -0.02, "parting_Si2–Cl3_Å": 4.24, "bonded": "Si to 1 Si; Cl to 1 Mo and 1 Si; Br to 1 Mo (×2)"}}, "at_the_top": {"bonds_to_the_slab_Å": {"Si2–Si(s)": [2.36], "Cl3–Mo(s)": [2.51], "Br4–Mo(s)": [2.79], "Br5–Mo(s)": [2.77]}, "own_bonds_Å": {"Cl1–Si2": 2.06, "Si2–Br4": 2.38, "Si2–Br5": 2.38}, "bader_charge_e": -1.03, "bader_charges_e": {"Cl1": -0.7, "Si2": 1.36, "Cl3": -0.59, "Br4": -0.55, "Br5": -0.55}, "work_function_eV": {"clean": 4.45, "with_it": 4.8}, "d_band_centre_of_the_bonded_atoms_when_clean_eV": -0.11, "largest_move_of_a_slab_atom_Å": 0.18, "wavenumbers_cm-1": "34i 36 46 51 70 88 100 102 117 126 168 230 312 321 527", "structure_Å": "Cl1 0.00 0.00 4.21; Si2 -0.41 1.05 2.48; Cl3 0.93 -2.63 2.25; Br4 -2.72 1.60 2.73; Br5 0.98 2.97 2.68; Si(s) -0.29 0.75 0.15; Mo(s) 0.57 -1.69 -0.05; Mo(s) -2.91 1.36 -0.05; Mo(s) 1.38 2.86 -0.05"}}, "run_times": ["a search for a fragment's poses with the learned potential PET-MAD (89 atoms): 947 s on 16 vCPUs (AMD EPYC).", "a search for a step's saddles with the learned potential PET-MAD (89 atoms): 442 s on 16 vCPUs (AMD EPYC).", "rev-vdW-DF2 search for a saddle and its ends in our DFT code, with the learned potential PET-MAD choosing the steps (89 atoms): 675 s on 16 vCPUs (AMD EPYC).", "rev-vdW-DF2 relaxation of a slab in our DFT code (84 atoms): 23 s on 16 vCPUs (AMD EPYC).", "rev-vdW-DF2 single point on a slab in our DFT code, with a search for lower electronic states, 3 runs (84 to 89 atoms): 23 to 345 s each on 16 vCPUs (AMD EPYC).", "r²SCAN+rVV10 single point on a slab in our DFT code, with a search for lower electronic states, 2 runs (84 to 89 atoms): 89 to 98 s each on 16 vCPUs (AMD EPYC).", "optB88-vdW single point on a slab in our DFT code, with a search for lower electronic states, 2 runs (84 to 89 atoms): 34 to 193 s each on 16 vCPUs (AMD EPYC, Intel Xeon).", "RPBE single point on a slab in our DFT code, with a search for lower electronic states, 2 runs (84 to 89 atoms): 37 to 48 s each on 16 vCPUs (AMD EPYC).", "searches for saddles and their ends with a learned potential, and not DFT (89 atoms): 24 s on one shared H100.", "rev-vdW-DF2 force constants of an adsorbate by finite differences in our DFT code (89 atoms): 405 s on 16 vCPUs (AMD EPYC)."]}